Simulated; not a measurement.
{"formula": "BaZrO3", "space_group": "Pm-3m", "property": "the optical frequencies, with the atoms that move in each", "method": {"name": "lattice dynamics at Γ, starting from the crystal as relaxed in HSEsol", "program": "our DFT code", "run_in": "HSEsol", "as_run": ["Our DFT code calculated the vibrations at Γ by perturbation theory in HSEsol, for the relaxed crystal."], "in_general": "The harmonic frequencies at the zone centre of the primitive cell are calculated in the ground state's own method and magnetic order, for a metal or an insulator. They leave out the longitudinal shift, anharmonicity and the rest of the zone, so they can't show that a crystal is stable. Against 15 or more crystals' measurements, r²SCAN's and HSE06's highest frequency was typically 2 or 3% off, more if soft. Our DFT code gives the force constants, or VASP the forces on displaced atoms, from which our own scripts take them. The scripts impose the crystal's symmetry and the acoustic sum rule, and find the modes."}, "notes": ["Our DFT code calculated the vibrations at Γ by perturbation theory in HSEsol, for the relaxed crystal."], "values": {"lowest_optical_vibration_at_Γ_in_cm⁻¹": 103, "highest_vibration_at_Γ_without_the_longitudinal_shift_in_cm⁻¹": 519}, "structure": {"cell": {"a": 4.162}, "sites": [["Ba", "1a", 0, 0, 0], ["Zr", "1b", 0.5, 0.5, 0.5], ["O", "3c", 0, 0.5, 0.5]], "relaxed_in": "HSEsol", "starting_structure": "a measured one from the Crystallography Open Database"}, "notes_on_the_results": {"notes": ["Optical vibrations at Γ in cm⁻¹, each with the element that has the largest share of its kinetic energy: 103 (×3, 45% Ba), 197 (×3, 100% O), 209 (×3, 53% Zr), 519 (×3, 98% O). In a polar crystal these are the transverse frequencies.", "Each element's frequency in cm⁻¹, if one of its atoms moved in every primitive cell, all in step, with the other atoms held, as a root mean square over sites and directions: Ba 86, Zr 170 and O 330. The root mean square of all the frequencies at Γ, with the three acoustic ones as zero, is 269 cm⁻¹."]}, "run_times": {"this_calculation": ["Our DFT code, HSEsol DFPT Γ-point phonons with their ground state (5 atoms, 128 k-points): 74 s on 16 vCPUs (Intel Xeon)."]}}